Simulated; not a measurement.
{"formula": "Ca4Ru6O19", "space_group": "I23", "property": "refractive index and optical absorption", "method": {"name": "r²SCAN by independent particles, moved to HSE06's gap, without excitons, local fields, phonons or spin–orbit coupling", "program": "dft", "known_error": "We have no test on magnets, and in our tests on 54 other crystals with direct gaps over 1.2 eV, it missed the refractive index measured below the gap by 3% on average."}, "notes": ["The onsets share the error of HSE06's gap. In our one test on a magnet of a 4d or 5d metal HSE06's gap was about 2 eV wider than the measured one, and in 44 magnetic insulators of 3d metals it missed by 0.7 eV on average.", "The remaining notes are on the crystal's structure and ground state.", "r²SCAN can choose the wrong magnetic order, or give one to a crystal that really has none."], "caution": "Some of these results are doubtful; see the notes after them.", "structure": {"cell": {"a": 9.072}, "sites": [["Ca", "8c", 0.1437, 0.1437, 0.1437], ["Ru", "12e", 0.165, 0.5, 0], ["O", "2a", 0, 0, 0], ["O", "12d", 0.3622, 0, 0], ["O", "24f", 0.0095, 0.2846, 0.3288]], "relaxed_in": "r²SCAN", "starting_structure": "a calculated one from the Alexandria database"}, "values": {"refractive_index_at_long_wavelengths": 2.85, "electronic_permittivity": 8.13, "refractive_index_at_589_nm": 3.73, "abbe_number": null, "onset_of_direct_absorption_at_1_per_μm_eV": 1.79, "onset_above_band_gap_eV": 0.01, "onset_of_direct_absorption_at_10_per_μm_eV": 2.0, "direct_absorption_at_589_nm_per_μm": 13, "efficiency_of_an_ideal_solar_cell_0.5_μm_thick_by_direct_absorption_percent": 26.9}, "ground_state": {"method": "r²SCAN", "program": "dft", "energy_above_hull_meV_per_atom": 60, "magnetic_order": "antiferromagnetic"}, "notes_on_the_results": {"notes": ["Every transition is moved up by 1.16 eV, which makes the least direct gap 1.78 eV, as in HSE06. That is also its band gap.", "The transition across r²SCAN's least direct gap is forbidden or nearly so: its Kane energy 2|p|²/m is under 0.01 eV. The first transition at that point whose mean Kane energy is 1 eV or more lies 2.93 eV higher.", "The polarisations' onsets lie close together: their spread, from where one reaches 1 per μm to where all do, is 0.03 eV.", "Up to 9 eV, the mean ε₂, smoothed, has peaks of 16 at 2.8 eV, 4.3 at 4.7 eV, 4.7 at 5.6 eV and 6.1 at 8.1 eV.", "Light of 589 nm lies above the direct gap, so the index there is the real part of a complex one, which we haven't tested and which can change fast with the wavelength. The mean index rises by 0.5987 from 656 to 486 nm, for an Abbe number of 4.6, which doesn't count, since the crystal absorbs at or near those wavelengths.", "Sunlight (AM1.5G) offers 20.2 mA/cm² above the band gap of 1.78 eV, of which a film 500 nm thick on a mirror, with no reflection at its front, absorbs 19.8. With only the radiative loss of a perfect absorber with that gap, a film's efficiency would be 26.9%. That is as uncertain as the absorption near the edge.", "The shift exceeds the gap that it corrects, so the strength of the absorption near the edge is uncertain. Where that absorption is strong, the index is uncertain too, even at long wavelengths. In a magnet one shift for all transitions is crude, and those within an ion's own shell, which colour many such crystals, are missing. Its magnetic order, with its orbitals, has less symmetry than the given structure, and so adds to any difference between polarisations. Domains, or warmth, would average that part out.", "The order of its spins splits polarisations that the given structure makes alike, so the spread of the onsets is unsure, and the birefringence may owe something to that order.", "HSE06 can hold up moments and open a false gap in a compound of a 4d or 5d metal that is really a metal, as many ruthenates and molybdates are.", "The remaining notes are on the crystal's structure and ground state.", "In its magnetic order, a distortion shifts atoms by up to 0.02 Å, which is averaged out in the structure that is given.", "Without a U, the gap in r²SCAN of a compound with moments on an open d shell can be several times too narrow.", "The ground state leaves out spin–orbit coupling, which is strong on Ru, and can change or remove the moments, and with them the order and any gap."]}, "run_times": {"this_property": ["HSE06 single point with band energies (58 atoms, 2×2×2 k-mesh, bands at 1 k-point, spin-polarised): 94 s on 32 vCPUs (AMD EPYC).", "r²SCAN single point with independent-particle optics, 2 runs (58 atoms, 54 k-points, spin-polarised): 2.5 min (1 k-point for the optics, 173 empty bands) and 2.3 h (264 empty bands) on 16 vCPUs (AMD EPYC).", "Together these used 39 vCPU-hours."]}}